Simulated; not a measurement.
{"formula": "Sc3CoGa3", "space_group": "C2/m", "property": "electric field gradients and quadrupole couplings", "method": {"name": "r²SCAN", "program": "dft", "known_error": "In our tests on 74 crystals, none a known magnet or with a U, 83 quadrupole couplings lay typically 10% from the measured ones, but small ones can be far off, and in four salts with nearly degenerate d orbitals Fe's Mössbauer splittings were mostly 1.6 to 3 times too large."}, "notes": ["The gradients are for atoms at rest. Vzz is the tensor's principal value of largest size. A coupling is the size of eQVzz/h, for the isotope's tabulated quadrupole moment Q (Stone, IAEA, INDC(NDS)-0833, 2021). A site's number counts its element's sites in the structure's order.", "The gradients are those of the magnetic state, whose order, uneven filling of the orbitals or slight distortion can give a site a gradient or an asymmetry that the structure's symmetry forbids. Where it makes a site's atoms differ, the largest is given. An NQR line leaves out the hyperfine field of that order, which would split it.", "The remaining notes are on the crystal's structure and ground state.", "r²SCAN puts the magnetic metals Cr, Fe and Co too low in energy beside many of their compounds, so one that has been made can seem unstable, most of all where that element is among its competing phases.", "r²SCAN can give a metal moments that are too large, or that the real one lacks, and can choose the wrong order."], "caution": "Some of these results are doubtful; see the notes after them.", "values": {"sites": {"Sc1": {"Vzz_1e21_V_per_m2": -0.73, "asymmetry": 0.43, "isotope": "45Sc", "quadrupole_coupling_size_MHz": 3.89, "highest_NQR_line_MHz": 0.818}, "Sc2": {"Vzz_1e21_V_per_m2": 0.97, "asymmetry": 0.65, "isotope": "45Sc", "quadrupole_coupling_size_MHz": 5.16, "highest_NQR_line_MHz": 1.06}, "Sc3": {"Vzz_1e21_V_per_m2": -1.53, "asymmetry": 0.92, "isotope": "45Sc", "quadrupole_coupling_size_MHz": 8.14, "highest_NQR_line_MHz": 1.58}, "Co": {"Vzz_1e21_V_per_m2": -3.87, "asymmetry": 0.51, "isotope": "59Co", "quadrupole_coupling_size_MHz": 39.3, "highest_NQR_line_MHz": 8.19}, "Ga1": {"Vzz_1e21_V_per_m2": -6.14, "asymmetry": 0.44, "Vzz_axis": "along b", "isotope": "69Ga", "quadrupole_coupling_size_MHz": 25.4, "highest_NQR_line_MHz": 13.1}, "Ga2": {"Vzz_1e21_V_per_m2": 2.79, "asymmetry": 0.65, "Vzz_axis": "at 35° to its shortest bond (to Ga)", "isotope": "69Ga", "quadrupole_coupling_size_MHz": 11.5, "highest_NQR_line_MHz": 6.16}, "Ga3": {"Vzz_1e21_V_per_m2": 3.21, "asymmetry": 0.81, "Vzz_axis": "towards a neighbouring Ga", "isotope": "69Ga", "quadrupole_coupling_size_MHz": 13.3, "highest_NQR_line_MHz": 7.32}}}, "structure": {"cell": {"a": 10.08, "b": 4.053, "c": 13.324, "beta": 110.1}, "sites": [["Sc", "4i", 0.0374, 0, 0.3856], ["Sc", "4i", 0.1007, 0, 0.9218], ["Sc", "4i", 0.2412, 0, 0.2318], ["Co", "4i", 0.2586, 0, 0.5937], ["Ga", "4i", 0.3631, 0, 0.4538], ["Ga", "4i", 0.3844, 0, 0.9233], ["Ga", "4i", 0.4646, 0, 0.7623]], "relaxed_in": "r²SCAN", "starting_structure": "a calculated one from the Alexandria database"}, "ground_state": {"method": "r²SCAN", "program": "dft", "energy_above_hull_meV_per_atom": 28, "magnetic_order": "antiferromagnetic"}, "notes_on_the_results": {"notes": ["By Löwdin's projections, Ga1's p orbital along the axis of Vzz holds 0.99 electrons, and the two across it 0.88 each on average; Ga2's p orbital along the axis of Vzz holds 0.81 electrons, and the two across it 0.98 each on average; Ga3's p orbital along the axis of Vzz holds 0.84 electrons, and the two across it 1.00 each on average. These counts move charge from anions to cations, so they compare only between sites with like neighbours, and to about 0.03 electron. In our tests an imbalance of under 0.2 electron followed the gradient poorly.", "At Sc1, Sc2, Sc3 and Co, a coarser mesh of k-points may change the gradient by up to a quarter, or by 0.04 × 10²¹ V/m² where it is small.", "Where the asymmetry is near 1, Vzz's sign and axis say little.", "The remaining notes are on the crystal's structure and ground state.", "In its magnetic order, a distortion shifts atoms by up to 0.02 Å, which is averaged out in the structure that is given."]}, "run_times": {"this_property": ["r²SCAN single point with electric field gradients, 2 runs (28 atoms, spin-polarised): 1.8 min (120 k-points) and 3.7 min (240 k-points) on 16 vCPUs (AMD EPYC).", "r²SCAN single point (28 atoms, 180 k-points, spin-polarised): 3.1 min on 16 vCPUs (AMD EPYC).", "Together these used 2.3 vCPU-hours."]}}